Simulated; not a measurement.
{"property": "migration barrier of a dopant or an impurity", "host": "InGaAs2", "host_structure": "ordered zinc-blende", "guest": "Ni", "defect": "interstitial Ni", "charge": 0, "unpaired_electrons": 0, "choice_of_charge": "A rough first look in r²SCAN tried the charges +2, +1 and 0. This one was taken as the lowest of those over part of the gap. It needn't be the stable one at a given Fermi level.", "definition": "The highest point of the lowest path that was found on which the guest can travel without end in at least one direction, counted from the defect's lowest form (a form is a relaxed local minimum), at a fixed charge and spin. As for diffusion in equilibrium, the path needn't pass through that form, though a guest that starts there has to get out of it first. The guest may take a host atom's site while that atom stays beside it (within 3.3 Å for the lowest form, unless the path has a lower one, and about 4.7 Å on the way, or 0.3 Å more in the larger cell). It leaves out the energy to form the defect, and any trapping at others.", "method": "Plane-wave PAW DFT in our DFT code, on the host's r²SCAN lattice, with the supercell fixed and all atoms free. Forms were relaxed from many starts and joined by climbing-image elastic bands, in r²SCAN at 420 eV, in 64 sites with 2×2×2 k-points. The search then went on from its low forms and hops in 144 sites with one mean-value k-point. In all it took 99 relaxations and 47 bands in r²SCAN. r²SCAN's barrier is from single points on the deciding structures, at 520 eV with 2×2×2 k-points. HSE06's adds to each of those the change from r²SCAN to HSE06 in the 64-site cell, where both relaxed the forms and the bands. HSE06 had no search of its own. The barrier has no spin polarisation. Single points at 420 eV, with the searches' k-points, then tested the lowest form and the highest saddle against r²SCAN's triplet and, if that lay under 2.5 eV above, against a start with opposite spins. Warnings about magnetism can come from those. There is no zero-point, thermal, spin–orbit or added dispersion term.", "known_errors": "Against measured barriers of interstitials, r²SCAN missed 13 in covalent semiconductors, mostly silicon, by 0.11 eV on average (at worst 0.75 too low); 5 of H, Li and He in TiO₂, SnO₂ and In₂O₃ by 0.42 eV on average (at worst 1.15 too low); and 10 loosely measured ones, most in nitrides, by 0.43 eV on average (at worst 1.15 too low). HSE06 did about as well. None was of a halogen or in HfO₂, ZrO₂ or Al₂O₃, and a measured barrier can include trapping or be along a harder direction. The search can miss a lower form or path. A second one, with other random starts and twice the effort, moved 3 of 97 barriers by over 0.1 eV. VASP, on the same structures, came within 0.02 eV of 18 r²SCAN barriers of closed-shell defects in hosts with a gap, on average, and 0.11 at worst.", "migration_barrier_eV": {"r2SCAN": 0.53, "HSE06": 0.52}, "r2SCAN_barrier_is_for_travel": "in all three dimensions, to within about 0.05 eV", "directions": {"about": "These are r²SCAN's as relaxed, and those by extent count from form A. Directions and planes are in the conventional cell, and stand for their equivalents, which together may span more dimensions than one path does. All but the lowest had a lighter search, and so are upper bounds.", "r2SCAN_barriers_by_extent_of_travel_eV": {"within the (0 0 1) plane": 0.52, "in all three dimensions": 0.55}}, "path": {"about": "Structures and energies here are r²SCAN's as relaxed, before the final single points, and energies count from form A. A letter stands for all of a form's copies by symmetry, and a hop may be taken either way. Up to five of the lowest forms are listed, with those on the path. Other atoms than those named may lie well off their sites.", "forms": {"A": {"r2SCAN_energy_eV": 0.0, "is": "Ni between the sites. Nearest to the guest are 3 As at 2.33 to 2.46 Å, 2 Ga at 2.41 to 2.45 Å and 1 In at 2.69 Å."}, "B": {"r2SCAN_energy_eV": 0.24, "is": "Ni between the sites. Nearest to the guest are 1 Ga at 2.34 Å, 2 As at 2.36 Å, 2 In at 2.69 Å and 1 As at 2.75 Å."}}, "hops": [{"hop": 1, "between": ["A", "A"], "largest_moves": "Ni by 2.2 Å", "r2SCAN_energies_along_it_eV": [0.0, 0.23, 0.52, 0.39, 0.08, 0.0], "is_the_highest": true}, {"hop": 2, "between": ["A", "A"], "largest_moves": "Ni by 1.8 Å", "r2SCAN_energies_along_it_eV": [0.0, 0.08, 0.24, 0.08, 0.0]}], "a_sequence_of_hops_that_repeats": [1, 2], "at_the_highest_saddle": "Nearest to the guest are 1 Ga at 2.23 Å, 3 As at 2.39 to 2.59 Å and 1 Ga at 2.69 Å."}, "r2SCAN_as_relaxed_by_sites_in_the_supercell_eV": {"64": 0.53, "144": 0.52, "64, for the larger cell's form and saddle": 0.53}, "structures": {"about": "The cells are the host's r²SCAN ones. The atoms are those within 4.5 Å of the guest, in Å from it, as r²SCAN relaxed them. The saddle needn't lie beside the lowest form.", "space_group": "P-4m2 (115)", "conventional_cell_ang": [[4.153, 0.0, 0.0], [0.0, 4.153, 0.0], [0.0, 0.0, 5.924]], "supercell_ang": [[12.458, 0.0, 11.847], [0.0, 12.458, 11.847], [0.0, -12.458, 11.847]], "lowest_form": ["Ni 0.00 0.00 0.00", "As -0.04 1.12 -2.04", "Ga 2.04 1.14 -0.56", "As 2.04 -1.04 0.80", "Ga -2.10 1.13 -0.56", "As -2.09 -1.03 0.80", "In -0.03 -1.00 2.49", "As -0.03 -3.08 -1.93", "In -0.04 -1.02 -3.55", "Ga 2.04 -3.11 -0.56", "Ga -2.10 -3.11 -0.56", "As 2.06 3.20 0.82", "As -2.12 3.19 0.82", "In -0.03 3.14 2.39", "As -0.03 1.10 4.04"], "highest_saddle": ["Ni 0.00 0.00 0.00", "Ga -1.91 0.01 -1.17", "As 0.45 0.01 -2.34", "As -1.57 -2.00 0.36", "As -1.57 2.02 0.36", "Ga 2.53 0.01 -0.93", "In 0.51 -2.00 2.01", "In 0.51 2.01 2.01", "As 2.59 -2.08 0.42", "As 2.59 2.10 0.42", "As 0.51 0.01 3.69", "In 0.51 -2.08 -3.91", "In 0.52 2.10 -3.91"]}, "warnings_in_any_run_including_those_set_aside": {"cutoff_below_recommended": "The cutoff of 420 eV is below the recommended 500 eV.", "neb_end_point": "The first end point is at least 0.228 eV higher than another geometry on the same side of the energy maximum, so the barrier from this end point is underestimated.", "lost_moment": "An atom or the cell lost its initial magnetic moment."}, "run_times": ["a first look at one charge, with several r²SCAN relaxations side by side, in our DFT code (65 atoms): 2,156 s on 16 vCPUs (AMD EPYC).", "a stretch of the search, which is many r²SCAN relaxations and elastic bands, in our DFT code, 6 runs (65 to 145 atoms): 1,562 to 6,612 s each on 16 vCPUs (AMD EPYC).", "r²SCAN single point, in our DFT code, 2 runs (65 atoms): 104 to 142 s each on 16 vCPUs (AMD EPYC).", "r²SCAN single point, at the higher cutoff and on the finer mesh, in our DFT code, 3 runs (145 atoms): 303 to 309 s each on 16 vCPUs (AMD EPYC).", "relaxations in r²SCAN and then in HSE06, in our DFT code (65 atoms): 485 s on 16 vCPUs (AMD EPYC).", "elastic bands in r²SCAN and then in HSE06, with their ends' relaxations, in our DFT code, 2 runs (65 atoms): 2,015 to 2,250 s each on 16 vCPUs (AMD EPYC).", "HSE06 single point, in our DFT code (65 atoms): 242 s on 16 vCPUs (AMD EPYC).", "r²SCAN single points that test a closed shell against spin-polarised states, in our DFT code (145 atoms): 940 s on 16 vCPUs (AMD EPYC).", "r²SCAN and HSE06 single points that test a closed shell against spin-polarised states, in our DFT code, 2 runs (65 atoms): 2,362 to 2,508 s each on 16 vCPUs (AMD EPYC)."]}